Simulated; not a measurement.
{"formula": "ThTa2O7", "space_group": "C2/m", "property": "Raman spectrum", "method": {"name": "harmonic modes at Γ, from force constants, Born charges and Raman tensors by perturbation theory in r²SCAN, with Placzek's formula for a powder's areas at 532 nm and 300 K, off resonance", "program": "The DFT code, with our own scripts for the modes, their symmetries and their areas", "known_error": "In our tests on 40 insulators, half of 110 measured Raman lines were met within 1.4%, and nine in ten within 7%; the line of largest area was the one that is measured strongest in 8 of 10 crystals (whose spectra we took from memory), and no efficiency was set against a measured one."}, "notes": ["Strongest means of largest area. Widths aren't calculated, and a narrow line may stand taller.", "Only a few kinds of bond are examined in naming a mode's motion, so it may also stretch others.", "The vibrations are calculated without spin–orbit coupling, which can shift them with such heavy atoms.", "The remaining notes are on the crystal's structure and ground state.", "In a wide-gap oxide of Ti, V, Nb, Ta, Mo or W, the gap in r²SCAN is typically 0 to 15% below the measured edge of absorption, by our tests."], "caution": "Some of these results are doubtful; see the notes after them.", "structure": {"cell": {"a": 15.49, "b": 3.887, "c": 8.354, "beta": 96.01}, "sites": [["Th", "4i", 0.1877, 0, 0.1671], ["Ta", "4i", 0.3918, 0, 0.5198], ["Ta", "4i", 0.4289, 0, 0.1334], ["O", "4i", 0.0855, 0, 0.8891], ["O", "4i", 0.1069, 0, 0.4347], ["O", "4i", 0.3032, 0, 0.6651], ["O", "4i", 0.3051, 0, 0.0027], ["O", "4i", 0.3326, 0, 0.3073], ["O", "4i", 0.4435, 0, 0.8916], ["O", "4i", 0.4875, 0, 0.3587]], "relaxed_in": "r²SCAN", "starting_structure": "a calculated one from the Materials Project"}, "values": {"lines_allowed_by_symmetry": 30, "strongest_line_cm-1": 54, "strongest_line_percent_of_area": 17, "strongest_line_efficiency_1e-9_per_cm_per_sr": 200, "total_efficiency_1e-9_per_cm_per_sr": 1200, "lines": [{"frequency_cm-1": 54, "symmetry": "Bg", "area_percent_of_strongest": 100, "kinetic_energy_and_motion": "Ta 88%"}, {"frequency_cm-1": 77, "symmetry": "Bg", "area_percent_of_strongest": 25, "kinetic_energy_and_motion": "Ta 66%, Th 31%"}, {"frequency_cm-1": 87, "symmetry": "Ag", "area_percent_of_strongest": 23, "kinetic_energy_and_motion": "Th 88%"}, {"frequency_cm-1": 94, "symmetry": "Bg", "area_percent_of_strongest": 45, "kinetic_energy_and_motion": "Th 54%, Ta 38%"}, {"frequency_cm-1": 104, "symmetry": "Ag", "area_percent_of_strongest": 7, "kinetic_energy_and_motion": "Ta 61%, Th 28%"}, {"frequency_cm-1": 129, "symmetry": "Ag", "area_percent_of_strongest": 17, "kinetic_energy_and_motion": "Ta 60%, Th 24%, O 16%"}, {"frequency_cm-1": 140, "symmetry": "Bg", "area_percent_of_strongest": 10, "kinetic_energy_and_motion": "O 92%"}, {"frequency_cm-1": 179, "symmetry": "Ag", "area_percent_of_strongest": 2, "kinetic_energy_and_motion": "Ta 41%, Th 41%, O 18%"}, {"frequency_cm-1": 195, "symmetry": "Ag", "area_percent_of_strongest": 10, "kinetic_energy_and_motion": "Ta 74%, O 23%"}, {"frequency_cm-1": 211, "symmetry": "Bg", "area_percent_of_strongest": 29, "kinetic_energy_and_motion": "O 97%"}, {"frequency_cm-1": 212, "symmetry": "Ag", "area_percent_of_strongest": 11, "kinetic_energy_and_motion": "Ta 62%, O 35%"}, {"frequency_cm-1": 258, "symmetry": "Ag", "area_percent_of_strongest": 11, "kinetic_energy_and_motion": "O 89%"}, {"frequency_cm-1": 272, "symmetry": "Ag", "area_percent_of_strongest": 9, "kinetic_energy_and_motion": "O 76%, Ta 23%"}, {"frequency_cm-1": 280, "symmetry": "Bg", "area_percent_of_strongest": 4, "kinetic_energy_and_motion": "O 99%"}, {"frequency_cm-1": 314, "symmetry": "Ag", "area_percent_of_strongest": 8, "kinetic_energy_and_motion": "O 93%"}, {"frequency_cm-1": 318, "symmetry": "Ag", "area_percent_of_strongest": 16, "kinetic_energy_and_motion": "O 75%, Ta 20%"}, {"frequency_cm-1": 342, "symmetry": "Bg", "area_percent_of_strongest": "<1", "kinetic_energy_and_motion": "O 98%"}, {"frequency_cm-1": 361, "symmetry": "Ag", "area_percent_of_strongest": 26, "kinetic_energy_and_motion": "O 84%, Ta 16%"}, {"frequency_cm-1": 399, "symmetry": "Ag", "area_percent_of_strongest": 6, "kinetic_energy_and_motion": "O 98%"}, {"frequency_cm-1": 443, "symmetry": "Ag", "area_percent_of_strongest": 6, "kinetic_energy_and_motion": "O 91%"}, {"frequency_cm-1": 448, "symmetry": "Bg", "area_percent_of_strongest": 6, "kinetic_energy_and_motion": "O 99%"}, {"frequency_cm-1": 483, "symmetry": "Ag", "area_percent_of_strongest": 4, "kinetic_energy_and_motion": "O 99%; stretches Ta–O"}, {"frequency_cm-1": 572, "symmetry": "Ag", "area_percent_of_strongest": 28, "kinetic_energy_and_motion": "O 99%; stretches Ta–O"}, {"frequency_cm-1": 591, "symmetry": "Bg", "area_percent_of_strongest": 21, "kinetic_energy_and_motion": "O 100%; stretches Ta–O"}, {"frequency_cm-1": 596, "symmetry": "Bg", "area_percent_of_strongest": 49, "kinetic_energy_and_motion": "O 100%; stretches Ta–O"}, {"frequency_cm-1": 611, "symmetry": "Ag", "area_percent_of_strongest": 17, "kinetic_energy_and_motion": "O 97%; stretches Ta–O"}, {"frequency_cm-1": 659, "symmetry": "Ag", "area_percent_of_strongest": "<1", "kinetic_energy_and_motion": "O 100%; stretches Ta–O"}, {"frequency_cm-1": 676, "symmetry": "Ag", "area_percent_of_strongest": 21, "kinetic_energy_and_motion": "O 98%; stretches Ta–O"}, {"frequency_cm-1": 744, "symmetry": "Ag", "area_percent_of_strongest": 78, "kinetic_energy_and_motion": "O 98%; stretches Ta–O"}, {"frequency_cm-1": 822, "symmetry": "Ag", "area_percent_of_strongest": 13, "kinetic_energy_and_motion": "O 98%; stretches Ta–O"}], "optical_modes_by_where_symmetry_allows_them": {"Raman": "20Ag + 10Bg", "infrared": "9Au + 18Bu"}, "mean_electronic_permittivity": 4.97}, "ground_state": {"method": "r²SCAN", "program": "dft", "energy_above_hull_meV_per_atom": 0, "magnetic_order": "none"}, "notes_on_the_results": {"notes": ["The line at 744 cm⁻¹ is 78% as strong as the strongest, so the calculation's error could make them change places.", "In the vibration at 54 cm⁻¹, with the largest move of an atom taken as 0.1 Å, the first-order changes of length include −0.05 to +0.05 Å for Ta–O (1.91 to 2.19 Å long, and changing most at 1.98) and −0.03 to +0.03 Å for Th–O (2.39 to 2.82 Å long, and changing most at 2.82).", "For the three strongest lines, the sites with at least 15% of the kinetic energy are: Ta1 (88%) in the Bg line at 54 cm⁻¹; O5 (46%), O7 (26%) and O3 (20%) in the Ag line at 744 cm⁻¹; O2 (67%) and O3 (23%) in the Bg line at 596 cm⁻¹. An element's sites are numbered in the structure's order.", "A separate calculation of its harmonic spectrum, by frozen waves, found no imaginary mode at its own wavevectors."]}, "run_times": {"this_property": ["r²SCAN DFPT Γ-point phonons, permittivity and Born charges with their ground state (20 atoms, 48 k-points, further k-points of its own for the field's response): 9.4 min on 4 vCPUs (AMD EPYC 7R43).", "r²SCAN DFPT Raman tensors and χ⁽²⁾ with their ground state (20 atoms, 32 k-points, 256-point k-mesh for the density and further k-points of its own for the field's response): 6.5 min on 16 vCPUs (Intel Xeon).", "Together these used 2.4 vCPU-hours."]}}